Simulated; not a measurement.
{"formula": "Zn", "space_group": "P6_3/mmc", "property": "a first look at the mean thermal expansion and, from orthorhombic up, each axis's", "method": {"name": "quasi-harmonic phonons in a learned potential, starting from the crystal as relaxed in r²SCAN", "program": "the learned potential PET-OMat", "settings": {"potential": "PET-OMat"}, "run_in": "PET-OMat", "in_general": "The potential, not DFT, relaxes the crystal, whose phonons are calculated with it pulled and pushed. Grüneisen's relation gives the expansion, at the volume of 0 K. A potential's phonons can change erratically with strain. Which axis expands most is often wrong. The potential gives the forces and stresses. Our own scripts relax the crystal and take its compliance and force constants by finite differences, phonopy interpolates those, and the scripts sum over the modes."}, "caution": "Some of these results are doubtful; see the notes after them.", "values": {"mean_linear_thermal_expansion_at_300_K_by_a_learned_potential_in_10⁻⁶/K": null, "mean_linear_thermal_expansion_from_300_to_1000_K_by_a_learned_potential_in_10⁻⁶/K": null, "mean_Grüneisen_parameter_at_300_K_by_a_learned_potential": null, "thermal_pressure_coefficient_at_300_K_by_a_learned_potential_in_MPa/K": null, "Reuss_bulk_modulus_at_300_K_by_a_learned_potential_in_GPa": null, "heat_capacity_at_constant_pressure_at_300_K_by_a_learned_potential_in_J/(K·mol_of_atoms)": null, "thermal_expansion_along_a_at_300_K_by_a_learned_potential_in_10⁻⁶/K": null, "thermal_expansion_along_b_at_300_K_by_a_learned_potential_in_10⁻⁶/K": null, "thermal_expansion_along_c_at_300_K_by_a_learned_potential_in_10⁻⁶/K": null}, "structure": {"cell": {"a": 2.623, "c": 4.812}, "sites": [["Zn", "2c", "1/3", "2/3", 0.25]], "relaxed_in": "r²SCAN", "starting_structure": "a measured one from the Crystallography Open Database"}, "notes_on_the_results": {"notes": ["Thermal expansion, quasi-harmonic to first order, in the learned potential PET-OMat, which learned PBE. The potential itself relaxed the crystal, to 15.07 Å³ per atom, and every value here is for that structure, which DFT didn't relax. The expansion isn't settled, since some modes change so steeply with strain that the approximation fails by 300 K, as it does near a soft mode or in a very anharmonic crystal. Taken at face value it gives a mean linear coefficient of 41.6 × 10⁻⁶/K. The numbers that follow may be far off, and aren't counted as results. The phonons are on a dense mesh, with the crystal pulled and pushed a little. The axes are those of its cell in P6_3/mmc, with a = 2.72 and c = 4.72 Å. The values along them are very unsure: the length of our pulls alone can part two equivalent directions by 10 × 10⁻⁶/K, as it did when hcp Zr was treated as orthorhombic. It leaves out electrons, spins, defects, melting and other changes of phase, and any anharmonicity beyond the modes' shift with strain.", "At 300 K the mean linear coefficient is 41.6 × 10⁻⁶/K: −35.9 across c and 196 along c. The mean coefficient is 36.7 at 100 K and 40.7 at 200 K. By 400 K its length along an axis has changed by over 1.7%, beyond which this first-order theory isn't trusted. At face value, and if the crystal stays solid, it gives an average of 42.0 from 300 to 1000 K, which isn't counted as a result. The modes and the stiffness are kept as at 0 K, so a real crystal's coefficient usually rises further when hot.", "At 300 K the coefficient is the mean Grüneisen parameter, 4.11, times the heat capacity, 2.66 J/(K cm³), over three times the bulk modulus, 87.6 GPa by Reuss's bound, all at the volume that zero-point motion gives at 0 K. The first two multiply to the thermal pressure coefficient, by which the pressure rises at fixed volume: 10.92 MPa/K.", "The lowest third of the modes, at 62 cm⁻¹ on average, have a Grüneisen parameter of 6.55, and add 22.4 × 10⁻⁶/K to the mean coefficient. For the middle third (101 cm⁻¹) those are 3.74 and 12.7, and for the highest (159 cm⁻¹) 1.96 and 6.4.", "If the cell were held, the thermal pressure would grow by 9.94 across c and 10.79 along c, in MPa/K. The compliances that turn that into strain, at the volume of 0 K, are S₁₁ + S₁₂ = 30.6, S₁₃ = −31.5 and S₃₃ = 76.3 per TPa.", "Zero-point motion changes the static crystal's volume by +0.95%, and warming to 300 K by a further +3.12%. The bulk modulus, 59.9 GPa in the static crystal, rises with that, where a crystal's usually falls. So the 182.3 GPa that it comes to when warm isn't counted as a result, and the coefficients, which are divided by it, are less sure. The heat capacity at 300 K is 24.3 J/(K·mol of atoms) at constant volume, and 28.1 at constant pressure."]}, "run_times": {"this_calculation": ["The learned potential PET-OMat, relaxation (2 atoms): 9 s on 4 vCPUs (AMD EPYC).", "The learned potential PET-OMat, relaxation, and quasi-harmonic phonons in supercells (2-atom unit cell): 23 s on 4 vCPUs (AMD EPYC).", "Together these used 2.1 vCPU-minutes."]}}